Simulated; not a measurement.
{"formula": "GaSiO3", "space_group": "P-31m", "property": "spin–orbit splittings at the band edges", "method": {"name": "r²SCAN with spin–orbit coupling", "program": "dft", "known_error": "In our tests on 11 semiconductors with no atom heavier than tellurium, r²SCAN's split-off energies were typically 5% under the measured ones (in Carrier and Wei, arXiv:cond-mat/0403409), while its gaps are usually too narrow, and its spin splittings have had only one test against measurement (Sakano et al., arXiv:1205.3005)."}, "notes": ["The bands, and so the gap, were made self-consistent with spin–orbit coupling, with no atom moved.", "The crystal has an inversion, which with time reversal keeps every level twofold, so no band's spins are split.", "The remaining notes are on the crystal's structure and ground state.", "The gap in r²SCAN is typically 20 to 30% too narrow, by our tests."], "structure": {"cell": {"a": 4.656, "c": 6.083}, "sites": [["Ga", "2e", 0, 0, 0.3036], ["Si", "2c", "1/3", "2/3", 0], ["O", "6k", 0.3648, 0, 0.16]], "relaxed_in": "r²SCAN", "starting_structure": "a calculated one from the Alexandria database"}, "values": {"r²SCAN_gap_without_the_coupling_eV": 4.58, "r²SCAN_gap_with_the_coupling_eV": 4.58, "valence_top_at": "A", "conduction_bottom_at": "A", "valence_spin_splitting_meV": 0, "valence_spin_splitting_coefficient_α_eV_Å": 0, "conduction_spin_splitting_meV": 0, "conduction_spin_splitting_coefficient_α_eV_Å": 0}, "ground_state": {"method": "r²SCAN", "program": "dft", "energy_above_hull_meV_per_atom": 59, "magnetic_order": "none"}, "notes_on_the_results": {"notes": ["Without the coupling, neither edge is a threefold level that lies clear of the other bands, so no split-off energy is given."]}, "run_times": {"this_property": ["r²SCAN+SOC single point with band energies (10 atoms, 81 k-points, with a search for the band edges over many further k-points): 7 s on 16 vCPUs (AMD EPYC)."]}}